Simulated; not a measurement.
{"formula": "Ba2MnNbO6", "space_group": "C2/c", "property": "effective masses", "method": {"name": "r²SCAN+U without spin–orbit coupling or phonons, as the bare bands' conductivity masses, averaged over each edge's carriers at 300 K", "program": "The DFT code and BoltzTraP2 26.3.1", "known_error": "We have no test on magnets, whose masses depend strongly on the functional and the U."}, "notes": ["A carrier's mass is the harmonic mean over directions.", "The distance to the next band is the least at one k-point, among the states within 0.1 eV of the edge.", "The moments are held in their order, which a real crystal may have lost at 300 K. Another order, even of nearly the same energy, can halve or double a heavy mass.", "These masses can depend strongly on the U, and with the same U two codes differed by a quarter in one of our tests. Real carriers in such a crystal may hop as small polarons, which are left out.", "The remaining notes are on the crystal's structure and ground state.", "In our tests on oxides, the gap in r²SCAN with a U missed measured ones by 0.5 eV on average, and was about as often too wide as too narrow.", "r²SCAN+U can choose the wrong magnetic order, or give one to a crystal that really has none."], "caution": "Some of these results are doubtful; see the notes after them.", "values": {"electron_mass_mₑ": 0.98, "electron_masses_by_direction_mₑ": {"along [10−1]": 0.37, "along b": 5.6, "along [101]": 5.8}, "electron_density_of_states_mass_mₑ": 3.0, "effective_density_of_conduction_states_at_300_K_per_cm3": 1.3e+20, "distance_to_the_next_conduction_band_of_its_spin_eV": 0.45, "hole_mass_mₑ": 1.2, "hole_masses_by_direction_mₑ": {"at 4° from [101]": 0.95, "along b": 1.2, "at 4° from [10−1]": 1.5}, "hole_density_of_states_mass_mₑ": 1.2, "effective_density_of_valence_states_at_300_K_per_cm3": 3.4e+19, "distance_to_the_next_valence_band_of_its_spin_eV": 0.66}, "structure": {"cell": {"a": 9.834, "b": 5.824, "c": 9.861, "beta": 107.78}, "sites": [["Ba", "8f", 0.1249, 0.2418, 0.6254], ["Mn", "4c", 0.25, 0.25, 0], ["Nb", "4e", 0, 0.2624, 0.25], ["O", "8f", 0.1185, 0.0354, 0.3701], ["O", "8f", 0.1264, 0.2673, 0.1236], ["O", "8f", 0.1266, 0.4787, 0.873]], "relaxed_in": "r²SCAN+U (U = 1.7 eV on Mn)", "starting_structure": "a calculated one from the Materials Project"}, "ground_state": {"method": "r²SCAN+U", "program": "dft", "energy_above_hull_meV_per_atom": 2, "magnetic_order": "antiferromagnetic"}, "notes_on_the_results": {"notes": ["The gap of these bands, 1.22 eV, is well under HSE06's, 2.68, but HSE06 can overstate the gaps of such compounds, so either may be the nearer.", "The magnetic cell is twice as large as the crystal's primitive cell. That folds the bands, so the next band can be the same one, brought from another wavevector."]}, "run_times": {"this_property": ["r²SCAN+U single point with band energies, 8 runs (40 atoms, 96 k-points, spin-polarised): from 36 s (bands at 5 k-points) to 2.8 min (bands at 264 k-points) on 16 vCPUs (AMD EPYC), summing to 16 min.", "BoltzTraP2, band interpolation and Boltzmann transport (40 atoms, 8 bands, 538 irreducible k-points): 15 s on 4 vCPUs (AMD EPYC).", "Together these used 4.4 vCPU-hours."]}}